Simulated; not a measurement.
{"formula": "BiIn3Te6", "space_group": "P2_1/m", "property": "point defect", "of": {"defect": "interstitial In"}, "method": {"name": "HSE06 supercell at one k-point, with the atoms held where r²SCAN+rVV10 left them after a search in PBEsol, and corrected for its size", "program": "VASP 6.6.1, with our DFT code for the band gap and the permittivities, and pydefect 0.10.1 for the correction", "known_error": "This sort of defect wasn't checked systematically, but donors' levels deeper than 0.1 eV were 0.3 eV from measured ones on average, and anion vacancies' 0.5 eV; those tests had no host whose gap r²SCAN closes."}, "notes": ["A shallow level's depth isn't the hybrid's own, since the model takes its mass and permittivity from the study in r²SCAN.", "The remaining notes are on the crystal's structure and ground state.", "Without spin–orbit coupling, the gap in r²SCAN+rVV10 of a compound of Pb, Bi or Po can be far wider than the real one, as it is in PbTe and Bi₂Te₃."], "caution": "Some of these results are doubtful; see the notes after them.", "structure": {"cell": {"a": 12.458, "b": 4.265, "c": 13.889, "beta": 116.92}, "sites": [["Bi", "2e", 0.2268, 0.25, 0.2398], ["In", "2e", 0.2086, 0.25, 0.9373], ["In", "2e", 0.4576, 0.25, 0.6641], ["In", "2e", 0.8454, 0.25, 0.3108], ["Te", "2e", 0.0066, 0.25, 0.7225], ["Te", "2e", 0.2067, 0.25, 0.5665], ["Te", "2e", 0.4352, 0.25, 0.1875], ["Te", "2e", 0.6366, 0.25, 0.5903], ["Te", "2e", 0.6503, 0.25, 0.1016], ["Te", "2e", 0.8723, 0.25, 0.961]], "relaxed_in": "r²SCAN+rVV10", "starting_structure": "a calculated one from the Alexandria database"}, "values": {"host_band_gap_eV": 0.24, "stable_charges": [1, 0], "transition_levels": [{"charges": "+1/0", "above_valence_band_eV": 0.24, "below_conduction_band_eV": 0.0, "kind": "shallow donor"}]}, "ground_state": {"method": "r²SCAN+rVV10", "program": "our DFT code", "energy_above_hull_meV_per_atom": 69, "magnetic_order": "none"}, "notes_on_the_results": {"notes": ["Charges from +3 to −1 were calculated, in a supercell of 60 atoms whose images lie 12.5 Å apart. There, at one mean-value k-point, away from Γ, VASP relaxed 14 defect structures with PBEsol, and then, with r²SCAN+rVV10, the best at each charge that the defect held. A relaxation stops, often at its first step in the second functional, once it is predicted to gain under 4 meV more in the first or 8 meV in the second, and that gain is counted. One that runs out of steps may have up to 50 meV left. The size correction (after Kumagai and Oba) uses a static permittivity of 19 to 107 by axis, from our DFT code's perturbation theory with r²SCAN. That functional gives this crystal a direct gap of only 0.51 eV, so the permittivity is a rough one, from a coarse k-mesh that avoids the points of high symmetry.", "VASP then ran HSE06 on four of the defect's structures and on the perfect cell, with the atoms held. Those are the states that were stable in r²SCAN or might become so, and the hybrid hasn't tested any other charge. The valence-band top is the perfect cell's highest level, moved by r²SCAN's step from its k-point to the true top, and the gap of 0.2 eV is HSE06's by our DFT code. Spin–orbit coupling is left out, and may narrow that gap by up to about 1 eV.", "A carrier is widely spread in the hybrid. In so small a cell its exchange with itself and the size correction then make its level too deep, so that isn't settled.", "A charge of +2 isn't counted, since its last carriers are probably the band's own, which only so small a cell holds near the defect.", "As the Fermi level rises through the gap, the defect's charge seems to go from +2 to +1, then 0. (+2/+1) isn't settled, and came out 0.04 eV above the valence-band top and 0.20 eV below the conduction-band bottom. (+1/0) is shallow: no deeper state of its electron was found, and a hydrogen-like model with a calculated band mass of 0.19 free-electron masses binds it by under 0.01 eV. No negative state was found to be stable in the gap (though the crossing (+1/−1) lies only 0.20 eV inside the conduction band).", "Counting from the valence-band top, the study from r²SCAN+rVV10's energies, in the same gap, has (+1/0) shallow, under 0.01 eV from the conduction-band bottom by a hydrogen-like model.", "At a charge of +2, with one unpaired electron and 40% of the atoms' spin on three Te, it has 1 In at 2.78 Å and 4 Te at 2.84 to 2.94 Å, and one In atom has moved 1.2 Å away from it. At a charge of +1, it has 1 In at 2.79 Å and 3 Te at 2.80 to 2.92 Å, and one In atom has moved 1.5 Å away from it.", "At a charge of +2 a carrier has a wide orbital, which in so small a cell gains up to 0.07 eV too much by exchange with itself, so it may be bound that much less.", "At a charge of 0 and −1 at least one starting structure didn't settle, or rearranged the whole cell, and is left out. That near the valence-band top, and at so high a charge, (+2/+1) may not lie in the gap at all, given the error of the correction for the cell's size.", "Each charge's spin was chosen at a k-point that splits degenerate levels, and in PBEsol unless another came close there, so a higher one may be the true one. Only its likeliest places were calculated, so a lower one may have been missed. With so narrow a gap in r²SCAN the bands are far from parabolic, so the band mass is rough, and so is a shallow level's depth. Only the nearest neighbours are listed, so longer bonds may be left out.", "The remaining notes are on the crystal's structure and ground state.", "Spin–orbit coupling takes the ground state's density of states at the Fermi level from 0.00 to 0.02 per eV per atom."]}, "run_times": {"this_property": ["Our DFT code, r²SCAN single point (20 atoms, 18 k-points): 22 s on 4 vCPUs (AMD EPYC).", "Our DFT code, r²SCAN single point (20 atoms, 70 k-points): 16 s on 16 vCPUs (AMD EPYC).", "Our DFT code, r²SCAN single point with band energies, 4 runs (20 atoms, 40 k-points): from 16 s (bands at 15 k-points) to 37 s (bands at 83 k-points) on 16 vCPUs (AMD EPYC), summing to 91 s.", "Our DFT code, HSE06 single point with band energies, 5 runs (20 atoms, 18 k-points): from 5.8 min (bands at 10 k-points) to 11 min (bands at 6 k-points) on 32 vCPUs, summing to 41 min.", "Our DFT code, r²SCAN single point with band energies (20 atoms, 48 k-points, bands at 4 k-points): 16 s on 16 vCPUs (AMD EPYC).", "Our DFT code, r²SCAN DFPT permittivity and Born charges with their ground state (20 atoms, 15 k-points): 6.9 min on 16 vCPUs (AMD EPYC).", "Our DFT code, r²SCAN DFPT Γ-point phonons with their ground state (20 atoms, 15 k-points): 40 min on 16 vCPUs (AMD EPYC).", "pydefect, finite-size charge corrections, 18 runs: 2 to 4 s each on 4 vCPUs, summing to 49 s.", "Its runs, timed or not, include those on the perfect crystal, and the semilocal search for the defect's structures."]}}